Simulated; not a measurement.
{"film": "amorphous In–Ga oxide (In:Ga = 3:1)", "defect": "two H in an oxygen vacancy", "method": "Plane-wave PAW DFT in VASP 6.6.1, with the potentials In_d, Ga_d_GW, Zn, O and H, at 450 eV, in a periodic amorphous cell of about 72 metal atoms, made self-consistent at the one k-point (¼, ¼, ¼). Each run begins with a rough one in PBEsol, which in a charged cell gives a BRMIX warning, as it starts from neutral atoms. Every run is a single point at a structure that r²SCAN relaxed in our DFT code, in a cell that a learned potential had quenched. A defect's structure is a minimum from a search about one site. It needn't be the lowest there, nor its charge the stable one. The cell has one defect for about 100 O, and a uniform background cancels any charge. Its O are matched to the perfect film's by the least movement, which also names any vacant site, and a distance from the defect is from the nearest of that site and its H. r²SCAN and LAK are meta-GGAs, and HSE06 is a screened hybrid. A quadrupole coupling, as NMR sees it, is C_Q = eQV_zz/h, where V_zz is the largest principal value in size of the electric field gradient at the nucleus, with the atoms at rest and no spin. η is that tensor's asymmetry, from 0 to 1, and near 1 the sign of C_Q means little. Q is 2.85783 for ²H, −25.58 for ¹⁷O, 772 for ¹¹⁵In, 107 for ⁷¹Ga and 122 for ⁶⁷Zn, in mb (Pyykkö, Mol. Phys. 116, 1328, 2018), the last good to 8%. The cores are frozen, so their polarisation is left out. The atoms described are any H, any hydroxyl's O, the nearest metal to any H on metal and, where electrons are trapped, the nearby metal or pair of metals whose spheres gain most s electrons in r²SCAN. Beside an H, those must also match the metals that hold the electrons in our DFT code. If that leaves no O or no metal, the most changed one is added, which is that within 4 Å whose 1s level the defect moves most, up or down. In, Ga and Zn count as bonded to O within 2.65, 2.35 and 2.5 Å, and to H within 2.45, 2.2 and 2.25, and H to O within 1.3.", "film's_making": "The film is modelled by 8 cubic, periodic and stoichiometric cells of 180 atoms, with no surface and no hydrogen of their own. A learned potential cooled each from a melt, at 10 K/ps from 1,900 to 700 K, at no pressure. r²SCAN relaxed the cells to zero pressure, though a cube keeps a shear stress of about 1 GPa, and aged them: it put a vacancy (neutral, and +2) or a proton at each O, or a hydride beside each metal atom, relaxed, undid that and relaxed again, and kept any form that was over 0.04 eV lower with no O–O or metal–metal bond. A wider search can still find lower ones. A sputtered or ALD film isn't made so, and its structure may differ.", "known_errors": "Against PySCF's r²SCAN with all electrons in 11 small molecules, the gradients at In, Ga and Zn were on average 10 to 12% too small with the usual potentials, and 2 to 4% with semicore ones, which free the next s and p shells. With either they were about 4% too small at O, and 3% too large at H. In four cells of amorphous InGaZnO₄, semicore potentials raised In's by 10%, Ga's by 9% and Zn's by 4%. No value here is corrected for that. In five defects' cells with the usual potentials, a cutoff of 600 eV or four k-points moved an element's in r²SCAN by under 1% on average. No larger cell was tried, and no second code has repeated a film.", "lab_check": "Against seven measured couplings of Zn, Ga and O in crystalline oxides and hydroxides, r²SCAN's median miss was 20%, which misses our bar of 15%, LAK's 20% and HSE06's 18%. r²SCAN's were 20 to 26% too small at three Ga, 43% at the one Zn, and up to 17% too large at three O. With semicore potentials, which we tried afterwards, its median miss was 18%. We found none at In or H, or in a film.", "series": "Quadrupole couplings: pairs of H in oxygen vacancies in amorphous In–Ga oxide (In:Ga = 3:1)", "cell": {"name": "cell 5, site 89", "atoms_with_no_defect": "In54 Ga18 O108", "side_Å": 13.21, "film's_density_g/cm³": 6.51}, "charge": "+2", "hydrogen_is": "one H on metal and a hydroxyl", "metals_about_the_vacant_site_in_the_perfect_film": "In4", "atoms_within_4_Å_of_the_defect_or_described_below,_by_their_numbers_in_this_cell,_xyz_in_Å": "the vacant site: -0.09 -0.06 0.18; H 179: 0.00 0.00 0.00; H 180: -1.25 -2.56 0.47; O 153: -2.15 -2.26 0.83; O 85: 0.08 -2.94 -0.10; In 10: 0.90 -1.44 -1.23; In 35: -1.76 1.07 -0.66; In 6: 0.95 1.34 1.55; In 42: -1.14 -4.59 -0.93; In 2: -1.34 -0.98 2.42; O 135: -0.82 2.49 0.73; O 137: -1.64 -4.65 2.22; O 138: -2.51 -3.14 -1.96; O 148: 0.39 -2.10 2.72; In 47: -3.75 -1.96 -0.71; O 96: -2.67 0.41 1.41; O 79: 2.75 -0.86 -0.41; In 7: -3.42 -3.57 2.18; O 111: 2.11 2.25 0.08; In 34: 1.58 -3.57 1.33; O 168: -0.53 0.85 3.14; O 99: -2.66 -0.45 -1.73; O 143: -0.85 1.83 -2.49; O 139: 0.06 -1.06 -3.08; O 136: 2.58 0.21 2.38; O 161: 0.59 -5.53 -0.19; O 149: -3.14 -1.67 3.38; O 130: -4.82 -2.13 1.12; In 23: 3.28 1.12 -1.23; O 122: 1.84 1.73 -2.70; In 38: -0.33 -3.92 3.85; O 125: -2.95 -5.62 -0.93; In 18: -2.09 2.20 2.47; In 29: 0.63 3.37 -1.90", "nuclei": [{"nucleus": "²H of atom 179", "is": "an H on metal", "neighbours_(and_how_many_O_each_metal_has)": "In at 2.10 Å (4 O), In at 2.16 Å (5 O), In at 2.26 Å (5 O); nearest O at 2.72 and 2.91 Å", "C_Q_MHz": {"r²SCAN": -0.021, "LAK": -0.022, "HSE06": -0.022}, "η": {"r²SCAN": 0.86, "LAK": 0.88, "HSE06": 0.82}}, {"nucleus": "²H of atom 180", "is": "a hydroxyl's H", "neighbours_(and_how_many_O_each_metal_has)": "nearest O at 1.017 and 1.50 Å; its O has In at 2.20 Å (5 O), In at 2.24 Å (6 O), In at 2.27 Å (6 O)", "C_Q_MHz": {"r²SCAN": 0.153, "LAK": 0.147, "HSE06": 0.152}, "η": {"r²SCAN": 0.13, "LAK": 0.14, "HSE06": 0.13}}, {"nucleus": "¹⁷O of atom 153", "is": "a hydroxyl's O", "neighbours_(and_how_many_O_each_metal_has)": "In at 2.20 Å (5 O), In at 2.24 Å (6 O), In at 2.27 Å (6 O); H at 1.017 Å", "from_the_defect_Å": 1.02, "in_the_perfect_film": "In at 2.13 Å (6 O), In at 2.14 Å (6 O), In at 2.14 Å (6 O), In at 2.30 Å (6 O)", "moved_from_there_Å": 0.45, "in_the_perfect_film_in_r²SCAN": {"C_Q_MHz": -2.29, "η": 0.39}, "C_Q_MHz": {"r²SCAN": 3.59, "LAK": -3.66, "HSE06": 3.67}, "η": {"r²SCAN": 0.9, "LAK": 0.97, "HSE06": 0.88}}, {"nucleus": "¹¹⁵In of atom 10", "is": "the nearest metal to an H on metal", "neighbours": "O at 2.05, 2.06, 2.11 and 2.23 Å; H at 2.10 Å; nearest metal In at 3.30 Å", "from_the_defect_Å": 2.1, "in_the_perfect_film": "O at 2.02, 2.08, 2.12, 2.15 and 2.27 Å; nearest metal In at 3.29 Å", "moved_from_there_Å": 0.1, "in_the_perfect_film_in_r²SCAN": {"C_Q_MHz": -147, "η": 0.11}, "C_Q_MHz": {"r²SCAN": 165, "LAK": 168, "HSE06": 179}, "η": {"r²SCAN": 0.72, "LAK": 0.7, "HSE06": 0.7}}], "other_atoms_within_4_Å": {"columns": "the atom (and its neighbours), its distance from the defect in Å, C_Q in MHz in the perfect film in r²SCAN, the same here in r²SCAN, LAK and HSE06, and η here in r²SCAN", "rows": ["O 85 (In3) 1.50 4.71 4.34 4.10 4.53 0.38", "In 35 (5 O and 1 H, was 6 O) 2.16 -114 -178 -178 -188 0.20", "In 6 (5 O and 1 H, was 6 O) 2.22 115 141 141 152 0.91", "In 42 (5 O, was 6 O) 2.47 179 -214 -211 -227 0.71", "In 2 (5 O, was 6 O) 2.51 198 302 299 317 0.33", "O 135 (In3Ga) 2.71 1.76 2.74 2.62 2.80 0.16", "O 137 (In3) 2.75 3.02 3.18 2.99 3.37 0.52", "O 138 (In4) 2.80 -1.48 1.45 1.44 1.49 0.34", "O 148 (In4) 2.82 -3.04 -3.22 -3.02 -3.40 0.51", "In 47 (6 O) 2.83 315 256 254 268 0.46", "O 96 (In4) 2.90 2.04 -1.97 -1.91 -2.02 0.17", "O 79 (In3Ga) 2.91 -3.24 3.22 3.07 3.31 0.93", "In 7 (6 O) 2.94 -155 165 162 175 0.36", "O 111 (In3) 3.09 4.00 4.28 4.05 4.50 0.22", "In 34 (5 O, was 6 O) 3.13 284 -285 -282 -299 0.85", "O 168 (In4) 3.14 2.12 1.88 1.84 1.88 0.90", "O 99 (In4) 3.20 -1.51 -2.47 -2.28 -2.57 0.85", "O 143 (In4) 3.21 -1.51 -1.90 -1.84 -1.95 0.22", "O 139 (In4) 3.26 3.20 3.16 2.98 3.30 0.91", "O 136 (In3Ga) 3.47 -1.56 -1.77 -1.65 -1.86 0.89", "O 161 (In2Ga, was In3Ga) 3.56 2.75 2.97 2.70 3.17 0.83", "O 149 (In4) 3.58 -2.13 -0.97 -0.91 -1.05 0.45", "O 130 (In4) 3.66 2.27 1.66 1.55 1.72 0.95", "In 23 (5 O) 3.67 214 231 228 242 0.62", "O 122 (In4) 3.70 1.82 1.88 1.80 1.93 0.83", "In 38 (6 O) 3.76 -325 -364 -365 -383 0.48", "O 125 (In2Ga) 3.78 5.42 5.39 4.98 5.63 0.61", "In 18 (6 O, was 5 O) 3.79 -250 -244 -242 -257 0.75", "In 29 (6 O, was 5 O) 3.92 -300 299 -297 315 1.00"]}, "run_times": ["r²SCAN ground state, with core levels and field gradients, in VASP, 2 runs (180 to 181 atoms): 562 to 856 s each on 16 vCPUs (AMD EPYC).", "LAK ground state, with core levels and field gradients, in VASP (181 atoms): 1,004 s on 16 vCPUs (AMD EPYC).", "HSE06 ground state, with core levels and field gradients, in VASP (181 atoms): 3,058 s on 16 vCPUs (Intel Xeon)."]}